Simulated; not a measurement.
{"title": "Selective deposition: binding and first reactions of Ru(C₆H₆)(chd) [(benzene)(1,3-cyclohexadiene)ruthenium] on wurtzite CoO(0001) with 5.7 bridging OH per nm² (a model of cobalt's native oxide)", "notation": "A star marks what is bound to the surface. ·H marks a molecule or ligand that has taken up a hydrogen. C₆H₆ is benzene and chd is 1,3-cyclohexadiene.", "series": [{"series": "Selective deposition: Ru(C₆H₆)(chd) [(benzene)(1,3-cyclohexadiene)ruthenium] on each surface", "what_changes": "the surface"}, {"series": "Selective deposition: each precursor on wurtzite CoO(0001) with 5.7 bridging OH per nm² (a model of cobalt's native oxide)", "what_changes": "the precursor"}], "method": {"slab": "The slab was cut from the bulk crystal, with 3 bilayers, an OH across each pair of top Co, and H on half of its back's O, so that every Co is Co(II) with four bonds. The whole slab was relaxed, and its lowest bilayer then held. An anneal with a learned potential moved half of the OH to other pairs, which r²SCAN+rVV10 found lower. Its moments are opposed, in the lowest collinear order that a search found, and its lattice is kept hexagonal. For this record DFT relaxed all but the 40 held atoms of the slab's 120 (Co₄₈H₁₆O₅₆), in a periodic cell of 12.74 by 12.74 Å at 120° (1.40 nm²) that is 30 Å high.", "dft": "Plane-wave PAW DFT in our DFT code, with a cutoff of 540 eV (around which the plane waves fade out), the Γ point alone, Gaussian smearing of 0.01 eV and a dipole correction. Each gas is one molecule in a box, at the same cutoff. Structures were converged on r²SCAN+rVV10's own forces, to 0.03 eV/Å unless a doubt says otherwise, by our optimiser, in which a learned potential only chooses the next point. Each energy is then a single point with a search for lower electronic states, magnetic ones included. That search keeps the slab's magnetic order. The values in HSE06-D3(BJ), optB88-vdW and rev-vdW-DF2 are such single points on r²SCAN+rVV10's structures, and not those methods' own minima or saddles. ωB97M-V was run only where r²SCAN+rVV10 gives the slab a gap of over 1.2 eV in all the states concerned.", "search_for_poses": "Poses of the whole molecule were proposed by the learned potential PET-MAD-S 1.6.0, the learned potential PET-OMat-S 1.0.0 and another learned potential, from 320 starts and by brief heating. DFT relaxed 7 of the lowest. The bound state is the lowest that stayed whole, of those and of the reactions' own starts, and a lower one may exist.", "search_for_reactions": "The sorts of reaction were chosen by rule, from the molecule's groups and the face's sites. Each was searched with the potential PET-MAD (PET-MAD-S 1.6, learned from r²SCAN without spin), with D3(BJ) added, from many docked starts at a few sites of each kind and from the lowest poses, by climbing from half-made bonds and by driving them. A second search with a learned potential proposed further paths. DFT followed the likeliest paths of the likeliest sorts, going by their tops and by how firmly their products are held. A product is its own path's, and a lower one may lie at another site. A saddle has a negative curvature in DFT, and was followed down on both sides. No barrier was searched for between the gas, the bound state and a path's own start. A lower path, or another reaction altogether, may exist.", "warnings": "The optimiser's points go through the program's interface for dynamics, which can warn of a trajectory's energy whenever the search jumps to an unrelated structure. A real change of electronic state at a given structure shows against its single point, and is then listed as a doubt.", "states": "All of these are r²SCAN+rVV10's, unless a key names another method. An atom's number is its place in the cell, and a bonded neighbour is any atom within about 1.3 times the sum of the covalent radii, which at a saddle can be a mere contact. Energies count from the surface before the step, with any arriving gas far away. An imaginary wavenumber is from DFT's curvature along a direction that the optimiser's model gave, so its size is a lower limit. Atoms' moments are Hirshfeld's. A slab's gap and edges are those of the whole thin slab at its k-points, surface states and underside included, so they aren't the material's own. Where a molecule has no bound empty level, its LUMO is a state of its box. The dipole is the whole cell's, and is positive where its positive end is on top. Lists of vibrations hold the other atoms still, and so can give a smaller imaginary one. Positions are those of the molecule and the atoms that hold it, with the vacuum along +z."}, "known_errors": ["This method's transition states missed our check against measurements: r²SCAN+rVV10 put 18 of 19, mostly of small molecules on silicon and metals, lower against the gas than experiments do, and was off by 0.38 eV on average (76% of their mean size, or 3.7 decades in a rate at 250 °C), and rev-vdW-DF2 by 0.30 eV (59%). A second check judged r²SCAN+rVV10's mean errors by pass marks that we fixed beforehand. Its measurements are mostly of small molecules, and its desorptions mostly of weakly bound ones, near 200 K. The 55 free-energy barriers to desorption from metals were 22% off, mostly too high, which passes, but is no better than guessing one value for all (rev-vdW-DF2 was 30% off, mostly too low, and misses). Without Au and Ag r²SCAN+rVV10's error is 32%, which would miss. The 31 on bare oxides and graphite were 18% off, which passes (rev-vdW-DF2 was 29% off, and misses). The 20 prefactors of desorption were 1.5 decades off, mostly too high, which only just passes, but is no better than guessing one value for all. The 16 free-energy barriers to a first reaction on metals were 26% off, mostly too low, which misses (rev-vdW-DF2 was 26% off, mostly too low, and misses). The 14 free-energy barriers to a layer's decomposition on metals were 51% off, mostly too high, which misses, and is no better than guessing one value for all (rev-vdW-DF2 was 50% off, and misses). The worst was four times too high, in a perfect layer that left its fragments no free site, and 3 more layers gave no value. The 10 chances that a precursor reacts at a collision were 4.2 decades off, too high in 8, which misses, and is no better than guessing one value for all (rev-vdW-DF2 was 4.0 decades off, too high in 8, and misses). About half of those references are our estimates from the dose that saturates a face, whereas the calculation is for its best site. The 12 chances that H₂ or CH₄ reacts at a collision with a metal were 1.6 decades off, too high in 12, which passes (rev-vdW-DF2 was 1.0 decades off, too high in 10, and passes). The 43 full layers' densities were 27% off, which misses. On metals the outcome was right for 42 of 43 molecules that react on heating, and 18 of 27 that leave whole, which misses. Another 5 of its slowest cases hadn't ended. No rate was checked for a precursor of Mo, Ru or Hf, on a native oxide, or for any precursor on a layer.", "In r²SCAN+rVV10, 39 bound states moved by 0.02 eV on average (1% of the binding), and by 0.2 eV at most. The tops of 34 fastest reactions moved by 0.11 eV (11% of the barrier): four were lower by 0.1 to 0.5 eV, and three were higher, the worst by 0.8 and 1.2 eV. Once a slower reaction's top fell by 0.5 eV, which made it the fastest. Both searches share their potentials and their rules for sites, so they can miss the same path.", "Four cases with cobalt's spin, three of them on its oxide, were repeated in VASP as r²SCAN+rVV10 single points. Of their 14 energies, 12 agree within 0.03 eV (by 1% of their mean size, on average). The other two are 0.4 and 1.1 eV higher in VASP (32% and 24%), which kept another spin in the first, and probably another electronic state in the second. Two repeats on the metal didn't finish.", "Outside the rates, energies are electronic ones, extrapolated to no smearing, with no zero-point, thermal or entropy terms and no spin–orbit coupling. They hold for this slab and coverage, and the slab's size wasn't varied for this case.", "The face is one ideal slab, without steps, defects or impurities other than any that its description names, and it carries one such molecule in each cell.", "These are calculated steps on ideal slabs, and no forecast of whether or where a film grows, even where the methods agree. A rule that we built on such steps called 22 of 50 published cases of selective deposition rightly (44%), where always saying “no selectivity” gets 25.", "On the cobalt oxide, rev-vdW-DF2 and optB88-vdW nearly close the slab's gap (to 0.1 and 0.2 eV, against 0.9 in r²SCAN+rVV10 and 2.6 in HSE06-D3(BJ)), so their values there deserve less trust. For two layers' loss by heat they put the products 0.4 to 1.1 eV (18 to 36%) below r²SCAN+rVV10's, where HSE06-D3(BJ) put them 0.3 eV above."], "doubts": ["A real native oxide is disordered, has the metal beneath it, and is closer to Co(OH)₂ and rock-salt CoO, whose Co has six bonds. Wurtzite stands in for those because a rock-salt slab had several orbital states within about 0.1 eV, between which repeated runs differed. No Hubbard U is applied to Co."], "binding": {"value": {"quantity": "adsorption energy, which is negative where it binds. With its sign turned it's the barrier to desorption, if none lies in the way of adsorption", "eV": {"r²SCAN+rVV10": -0.9, "HSE06-D3(BJ)": -0.87, "optB88-vdW": -0.93, "rev-vdW-DF2": -0.69}, "agreement": "The slab's 4 methods with dispersion agree on the sign, and span 0.24 eV, or 27% of r²SCAN+rVV10's value."}, "relaxed_poses_above_the_lowest_in_r²SCAN+rVV10_eV": "0.00, 0.07, 0.07 (it reacted), 0.09, 0.50, 0.50, 0.72. These are the relaxations' own energies, before any search for a lower magnetic state.", "held_by": "no bond or hydrogen bond, going by distances", "shortest_distances_Å": {"its Ru to the face's H": 2.67}, "states": {"the surface alone": {"bonded_neighbours_Å": {"Co82": "O66 1.94, O78 1.95, O67 1.95, O107 1.99", "H106": "O105 0.96"}, "bader_charges_e": {"Co82": 1.26, "H106": 0.57}, "moments_muB": {"cell": 0.0, "Co88": 2.56, "Co85": -2.56, "Co86": 2.56, "Co87": -2.56}, "gap_eV": {"r²SCAN+rVV10": 0.94, "HSE06-D3(BJ)": 2.61}, "band_edges_from_the_vacuum_eV": {"r²SCAN+rVV10": {"highest_filled": -4.19, "lowest_empty": -3.25}, "HSE06-D3(BJ)": {"highest_filled": -5.26, "lowest_empty": -2.65}}, "dipole_e_Å": -0.71}, "the free molecule": {"bonded_neighbours_Å": {"Ru121": "10 C at 2.13 to 2.24", "H132": "C126 1.08"}, "bader_charges_e": {"Ru121": 0.68, "H132": 0.04}, "homo_lumo_gap_eV": {"r²SCAN+rVV10": 3.65, "HSE06-D3(BJ)": 4.42}}, "the bound molecule": {"bonded_neighbours_Å": {"Co82": "O66 1.94, O67 1.94, O78 1.95, O107 2.00", "H106": "O105 0.97", "Ru121": "10 C at 2.11 to 2.25", "H132": "C126 1.08"}, "bader_charges_e": {"Co82": 1.26, "H106": 0.58, "Ru121": 0.65, "H132": 0.02, "sum over the atoms from the gas": 0.0}, "moments_muB": {"cell": 0.0, "Co85": -2.61, "Co93": 2.56, "Co88": 2.56, "Co87": -2.56}, "gap_eV": {"r²SCAN+rVV10": 0.91, "HSE06-D3(BJ)": 2.6}, "dipole_e_Å": -0.21}}, "vibrations": {"method": "r²SCAN+rVV10, harmonic, with imaginary wavenumbers written as negative", "moving_atoms": "C12H14Ru", "zero_point_energy_less_the_reactants_eV": 0.01, "wavenumbers_per_cm": [3186, 3181, 3169, 3163, 3156, 3145, 3140, 3122, 3100, 3087, 3024, 2999, 2983, 2966, 1525, 1514, 1484, 1470, 1460, 1457, 1441, 1437, 1412, 1402, 1346, 1338, 1326, 1269, 1249, 1189, 1158, 1157, 1144, 1142, 1111, 1072, 1039, 1023, 1023, 1017, 1015, 1012, 989, 964, 946, 944, 923, 909, 891, 875, 868, 855, 847, 836, 802, 789, 659, 638, 622, 619, 580, 533, 476, 431, 425, 389, 377, 370, 353, 307, 251, 184, 144, 136, 85, 68, 51, 39, 31, 22, 14]}, "positions_Å": "O66 -0.14 3.83 12.07; O67 -1.74 6.60 12.04; O78 -3.22 3.83 12.40; Co82 -1.61 4.83 12.84; O105 1.38 2.83 14.00; H106 1.31 2.93 14.96; O107 -0.69 5.90 14.26; Ru121 0.34 3.66 17.33; C122 -1.77 3.69 18.12; C123 -1.07 2.58 18.64; C124 -0.47 1.63 17.77; C125 -0.53 1.83 16.37; C126 -1.19 2.97 15.85; C127 -1.80 3.91 16.73; H128 -2.21 4.42 18.79; H129 -0.99 2.44 19.72; H130 0.07 0.78 18.17; H131 -0.03 1.15 15.70; H132 -1.22 3.14 14.78; H133 -2.25 4.80 16.32; C134 2.32 5.69 16.04; C135 3.16 4.42 16.15; C136 2.50 3.44 17.11; C137 2.13 3.93 18.41; C138 1.42 5.17 18.36; C139 1.17 5.66 17.04; H140 2.93 6.59 16.20; H141 1.91 5.79 15.02; H142 3.30 3.95 15.17; H143 4.17 4.65 16.52; H144 2.89 2.42 17.07; H145 2.29 3.40 19.34; H146 1.00 5.61 19.26; H147 0.48 6.49 16.96"}, "reactions": [{"sort": "a reaction in which its Ru–C bond parts", "equation": "Ru(C₆H₆)(chd) → RuC₆H₈* + C₆H₆*, and then C₆H₆ leaves to the gas", "reacting_bonds": {"where_the_path's_search_began": "as in a pose that reacted while it was relaxed", "bonds_to_break": ["Ru121–C122"], "pairs_that_the_search_drew_together": ["Ru121–O115"], "bonds_free_to_break_or_stay": ["Ru121–C123", "Ru121–C127", "Ru121–C124", "Ru121–C126", "Ru121–C125"]}, "outcome": "One saddle was found on the path. The product has a lower form, which a learned potential found and DFT relaxed, and the way to it wasn't calculated. The reaction energy is that form's. The by-product was then taken away and the rest relaxed by DFT, with no saddle for its leaving searched for.", "doubts": ["Some of these results are doubtful; see the notes after them."], "values": [{"quantity": "barrier, from the bound molecule to the highest saddle", "eV": {"r²SCAN+rVV10": 0.85, "HSE06-D3(BJ)": 0.93, "optB88-vdW": 0.75, "rev-vdW-DF2": 0.83}, "agreement": "The slab's 4 methods with dispersion span 0.18 eV, or 21% of r²SCAN+rVV10's value."}, {"quantity": "energy of the highest saddle, from the reactants apart", "eV": {"r²SCAN+rVV10": -0.05, "HSE06-D3(BJ)": 0.07, "optB88-vdW": -0.18, "rev-vdW-DF2": 0.15}, "agreement": "The slab's 4 methods with dispersion disagree on the sign, and span 0.33 eV, about a value near zero."}, {"quantity": "reaction energy with all the products on the surface, from the reactants apart"}, {"quantity": "reaction energy with the by-product in the gas, from the reactants apart", "eV": {"r²SCAN+rVV10": -0.17, "HSE06-D3(BJ)": 0.04, "optB88-vdW": -0.44, "rev-vdW-DF2": -0.22}, "agreement": "The slab's 4 methods with dispersion disagree on the sign, and span 0.48 eV, or 282% of r²SCAN+rVV10's value."}, {"quantity": "desorption energy of the by-product, which includes the surface's relaxation afterwards, with no barrier searched for"}], "states": [{"state": "the path's start", "is": "a minimum", "energy_eV": -0.8, "lengths_Å": {"Ru121–C122": 2.25, "Ru121–O115": 4.19, "Ru121–C123": 2.24, "Ru121–C127": 2.21, "Ru121–C124": 2.21, "Ru121–C126": 2.22, "Ru121–C125": 2.23}, "bonded_neighbours_Å": {"O115": "H116 0.96, Co90 1.98, Co94 2.00", "Ru121": "10 C at 2.12 to 2.25", "C122": "H128 1.08, C127 1.41, C123 1.42, Ru121 2.25", "C123": "H129 1.08, C122 1.42, C124 1.42, Ru121 2.24", "C124": "H130 1.08, C123 1.42, C125 1.42, Ru121 2.21", "C125": "H131 1.08, C126 1.41, C124 1.42, Ru121 2.23", "C126": "H132 1.08, C125 1.41, C127 1.43, Ru121 2.22", "C127": "H133 1.08, C122 1.41, C126 1.43, Ru121 2.21"}, "bader_charges_e": {"O115": -1.23, "Ru121": 0.67, "C122": -0.07, "C123": -0.08, "C124": -0.09, "C125": -0.08, "C126": -0.08, "C127": -0.09, "sum over the atoms from the gas": 0.0}, "moments_muB": {"cell": 0.0, "Co88": 2.56, "Co85": -2.56, "Co86": 2.56, "Co87": -2.55}, "gap_eV": {"r²SCAN+rVV10": 0.95, "HSE06-D3(BJ)": 2.62}, "dipole_e_Å": -0.46}, {"state": "the saddle", "is": "a saddle", "energy_eV": -0.05, "lengths_Å": {"Ru121–C122": 2.41, "Ru121–O115": 2.68, "Ru121–C123": 2.86, "Ru121–C127": 2.18, "Ru121–C124": 2.85, "Ru121–C126": 2.18, "Ru121–C125": 2.39}, "imaginary_wavenumber_per_cm": 49, "bonded_neighbours_Å": {"O115": "H116 0.97, Co90 1.98, Co94 2.00", "Ru121": "8 C at 2.10 to 2.41", "C122": "H128 1.08, C127 1.41, C123 1.42, Ru121 2.41", "C123": "H129 1.09, C124 1.38, C122 1.42", "C124": "H130 1.09, C123 1.38, C125 1.42", "C125": "H131 1.08, C126 1.41, C124 1.42, Ru121 2.39", "C126": "H132 1.08, C125 1.41, C127 1.42, Ru121 2.18", "C127": "H133 1.08, C122 1.41, C126 1.42, Ru121 2.18"}, "bader_charges_e": {"O115": -1.24, "Ru121": 0.63, "C122": -0.09, "C123": -0.03, "C124": -0.02, "C125": -0.09, "C126": -0.08, "C127": -0.07, "sum over the atoms from the gas": 0.02}, "moments_muB": {"cell": 0.0, "Co94": -2.56, "Co88": 2.56, "Co87": -2.56, "Co86": 2.56}, "gap_eV": {"r²SCAN+rVV10": 0.92, "HSE06-D3(BJ)": 2.12}, "dipole_e_Å": -0.58}, {"state": "the path's end", "is": "a minimum", "energy_eV": -0.46, "lengths_Å": {"Ru121–C122": 2.78, "Ru121–O115": 2.11, "Ru121–C123": 3.43, "Ru121–C127": 2.23, "Ru121–C124": 3.61, "Ru121–C126": 2.41, "Ru121–C125": 3.15}, "bonded_neighbours_Å": {"O115": "H116 0.98, Co90 1.97, Ru121 2.11", "Ru121": "C136 2.09, C137 2.10, C138 2.12, C139 2.19, C127 2.23, C126 2.41, O115 2.11, Co94 2.69", "C122": "H128 1.08, C123 1.39, C127 1.42", "C123": "H129 1.09, C122 1.39, C124 1.40", "C124": "H130 1.09, C125 1.39, C123 1.40", "C125": "H131 1.08, C124 1.39, C126 1.40", "C126": "H132 1.08, C125 1.40, C127 1.42, Ru121 2.41", "C127": "H133 1.08, C122 1.42, C126 1.42, Ru121 2.23"}, "bader_charges_e": {"O115": -1.24, "Ru121": 0.6, "C122": -0.06, "C123": -0.04, "C124": -0.02, "C125": 0.0, "C126": -0.08, "C127": -0.09, "sum over the atoms from the gas": 0.12}, "moments_muB": {"cell": 0.0, "Co87": -2.56, "Co95": 2.56, "Co96": -2.55, "Co88": 2.55}, "gap_eV": {"r²SCAN+rVV10": 0.95, "HSE06-D3(BJ)": 2.44}, "dipole_e_Å": -0.44, "other_bonds_since_the_reactants": "Co94–Ru121 formed"}, {"state": "the settled product", "bonded_neighbours_Å": {"O115": "H116 0.96, Co90 2.01, Ru121 2.15", "Ru121": "C139 2.09, C137 2.11, C138 2.11, C136 2.12, O115 2.15, O113 2.19, Co94 2.49", "C122": "H128 1.09, C123 1.39, C127 1.39", "C123": "H129 1.09, C122 1.39, C124 1.39", "C124": "H130 1.08, C123 1.39, C125 1.39", "C125": "H131 1.08, C124 1.39, C126 1.39", "C126": "H132 1.08, C127 1.39, C125 1.39", "C127": "H133 1.09, C122 1.39, C126 1.39"}, "bader_charges_e": {"O115": -1.22, "Ru121": 0.61, "C122": -0.04, "C123": -0.03, "C124": -0.01, "C125": -0.01, "C126": -0.02, "C127": -0.02}, "moments_muB": {"cell": 0.0, "Co88": 2.56, "Co85": -2.56, "Co86": 2.56, "Co87": -2.56}, "gap_eV": {"r²SCAN+rVV10": 0.7, "HSE06-D3(BJ)": 2.11}, "dipole_e_Å": -0.49}, {"state": "the product without its by-product", "bonded_neighbours_Å": {"O115": "H116 0.96, Co90 2.01, Ru121 2.15", "Ru121": "C139 2.09, C137 2.11, C138 2.11, C136 2.12, O115 2.15, O113 2.19, Co94 2.49"}, "bader_charges_e": {"O115": -1.22, "Ru121": 0.61}, "moments_muB": {"cell": 0.0, "Co87": -2.56, "Co85": -2.56, "Co86": 2.56, "Co96": -2.55}, "gap_eV": {"r²SCAN+rVV10": 0.66, "HSE06-D3(BJ)": 2.04}, "dipole_e_Å": -0.58}], "vibrations_at_its_top": {"method": "r²SCAN+rVV10, harmonic, with imaginary wavenumbers written as negative", "moving_atoms": "C12H14Ru", "zero_point_energy_less_the_reactants_eV": -0.03, "wavenumbers_per_cm": [3183, 3175, 3166, 3162, 3139, 3123, 3116, 3078, 3058, 3046, 3035, 3024, 2988, 2971, 1561, 1523, 1493, 1477, 1471, 1452, 1450, 1434, 1411, 1382, 1351, 1337, 1320, 1275, 1251, 1193, 1166, 1155, 1150, 1139, 1108, 1057, 1038, 1038, 1027, 1017, 1013, 1003, 984, 960, 946, 937, 912, 894, 874, 857, 855, 845, 840, 827, 804, 716, 658, 622, 616, 590, 574, 530, 461, 453, 436, 422, 360, 294, 274, 223, 178, 138, 125, 106, 85, 58, 40, 36, 26, 20, -48]}, "positions_Å": {"the saddle": "Co90 4.96 4.44 12.81; Co94 7.77 4.67 12.87; O115 6.30 4.89 14.20; H116 6.09 5.72 14.66; Ru121 7.21 4.25 16.63; C122 6.09 2.12 16.83; C123 5.05 2.51 15.94; C124 4.45 3.73 16.11; C125 4.91 4.59 17.15; C126 5.71 4.10 18.20; C127 6.32 2.83 18.03; H128 6.61 1.18 16.66; H129 4.77 1.85 15.13; H130 3.70 4.09 15.42; H131 4.50 5.59 17.22; H132 5.85 4.66 19.12; H133 6.94 2.41 18.80; C134 9.02 5.54 18.68; C135 8.41 6.70 17.88; C136 8.04 6.24 16.48; C137 8.88 5.33 15.78; C138 9.33 4.21 16.52; C139 8.89 4.25 17.90; H140 10.07 5.73 18.90; H141 8.52 5.43 19.64; H142 7.51 7.08 18.37; H143 9.10 7.55 17.82; H144 7.53 6.99 15.87; H145 9.07 5.40 14.71; H146 9.93 3.42 16.08; H147 9.08 3.35 18.48", "the product without its by-product": "Co90 4.99 4.33 12.81; Co94 7.90 4.74 12.81; O113 8.01 2.25 14.35; O115 5.48 3.20 14.39; H116 4.80 3.10 15.07; Ru121 7.26 4.15 15.14; C134 8.06 4.25 17.92; C135 6.68 4.95 17.86; C136 6.42 5.55 16.49; C137 7.48 6.15 15.76; C138 8.75 5.49 15.80; C139 8.77 4.30 16.58; H140 8.70 4.71 18.69; H141 7.94 3.21 18.22; H142 5.89 4.23 18.09; H143 6.61 5.73 18.62; H144 5.43 5.96 16.32; H145 7.32 6.99 15.09; H146 9.59 5.82 15.19; H147 9.66 3.68 16.49"}, "notes_on_the_results": {"doubts": ["Its by-product was taken away and the rest relaxed. A short scan of any bond that held it met nothing harder than the reaction itself, but no saddle was searched for, so the rate is an upper limit."]}}, {"sort": "addition of the face's O–H to its chd ligand and its Ru", "equation": "O–H* + Ru(C₆H₆)(chd) → O–Ru(C₆H₆)(chd·H)*", "reacting_bonds": {"where_the_path's_search_began": "at an OH bonded to two Co, with that group's own hydrogen", "bonds_to_form": ["H108–C139", "Ru121–O107"], "bonds_to_break": ["O107–H108"], "bonds_free_to_break_or_stay": ["Ru121–C139"]}, "outcome": "One saddle was found on the path.", "values": [{"quantity": "barrier, from the bound molecule to the highest saddle", "eV": {"r²SCAN+rVV10": 1.32, "HSE06-D3(BJ)": 1.71, "optB88-vdW": 1.03, "rev-vdW-DF2": 1.06}, "agreement": "The slab's 4 methods with dispersion span 0.68 eV, or 52% of r²SCAN+rVV10's value."}, {"quantity": "energy of the highest saddle, from the reactants apart", "eV": {"r²SCAN+rVV10": 0.42, "HSE06-D3(BJ)": 0.84, "optB88-vdW": 0.1, "rev-vdW-DF2": 0.37}, "agreement": "The slab's 4 methods with dispersion agree on the sign, and span 0.74 eV, or 176% of r²SCAN+rVV10's value."}, {"quantity": "reaction energy with all the products on the surface, from the reactants apart"}], "states": [{"state": "the saddle", "is": "a saddle", "energy_eV": 0.42, "lengths_Å": {"H108–C139": 1.16, "Ru121–O107": 3.05, "O107–H108": 1.97, "Ru121–C139": 2.49}, "angles_deg": {"O107–H108–C139": 155, "Ru121–C139–H108": 56, "H108–O107–Ru121": 42, "C139–Ru121–O107": 66}, "imaginary_wavenumber_per_cm": 79, "bonded_neighbours_Å": {"O107": "Co87 1.92, Co82 1.94, Co86 2.06", "H108": "C139 1.16", "Ru121": "10 C at 2.10 to 2.49", "C139": "H147 1.09, H108 1.16, C138 1.49, C134 1.53, Ru121 2.49"}, "bader_charges_e": {"O107": -1.2, "H108": 0.09, "Ru121": 0.8, "C139": -0.03, "sum over the atoms from the gas": 0.65}, "moments_muB": {"cell": 0.0, "Co86": 2.6, "Co85": -2.56, "Co88": 2.55, "Co94": -2.55}, "gap_eV": {"r²SCAN+rVV10": 0.44, "HSE06-D3(BJ)": 1.8}, "dipole_e_Å": 0.55, "other_bonds_since_the_reactants": "Co86–O107 formed"}, {"state": "the path's end", "is": "a minimum", "energy_eV": -0.59, "lengths_Å": {"H108–C139": 1.1, "Ru121–O107": 2.08, "O107–H108": 2.42, "Ru121–C139": 3.15}, "bonded_neighbours_Å": {"O107": "Co87 1.92, Co82 1.97, Ru121 2.08", "H108": "C139 1.10", "Ru121": "O107 2.08, 9 C at 2.09 to 2.31", "C139": "H147 1.10, H108 1.10, C138 1.51, C134 1.53"}, "bader_charges_e": {"O107": -1.16, "H108": -0.01, "Ru121": 0.93, "C139": 0.06, "sum over the atoms from the gas": 0.56}, "moments_muB": {"cell": 0.0, "Co86": 2.58, "Co85": -2.56, "Co93": 2.55, "Co96": -2.55}, "gap_eV": {"r²SCAN+rVV10": 0.95, "HSE06-D3(BJ)": 2.6}, "dipole_e_Å": -0.01}]}, {"sort": "addition of the face's O–H to its C₆H₆ ligand and its Ru", "equation": "O–H* + Ru(C₆H₆)(chd) → O–Ru(chd)(C₆H₆·H)*", "outcome": "All the structures that it had calculated, on any proposed path, were then linked to their near neighbours. The top that is given is the highest structure on the lowest such chain from the whole molecule to a product of this sort, perhaps at another site. That product lies at about +0.0 eV in r²SCAN+rVV10, but the products that are given are the first search's. Any doubts or notes on a saddle or a path are the first search's. The product has a lower form, which a learned potential found and DFT relaxed, and the way to it wasn't calculated. The reaction energy is that form's.", "doubts": ["Its top is the highest structure on the lowest way through all that DFT's search calculated, and may be no true saddle."], "values": [{"quantity": "barrier, from the bound molecule to the approximate top", "eV": {"r²SCAN+rVV10": 1.48, "HSE06-D3(BJ)": 1.83, "optB88-vdW": 1.41, "rev-vdW-DF2": 1.47}, "agreement": "The slab's 4 methods with dispersion span 0.42 eV, or 28% of r²SCAN+rVV10's value."}, {"quantity": "energy of the approximate top, from the reactants apart", "eV": {"r²SCAN+rVV10": 0.58, "HSE06-D3(BJ)": 0.96, "optB88-vdW": 0.48, "rev-vdW-DF2": 0.78}, "agreement": "The slab's 4 methods with dispersion agree on the sign, and span 0.48 eV, or 83% of r²SCAN+rVV10's value."}, {"quantity": "reaction energy with all the products on the surface, from the reactants apart"}], "states": [{"state": "the approximate top", "lengths_Å": {"H106–C126": 1.32, "Ru121–O105": 2.02, "O105–H106": 1.39, "Ru121–C126": 2.98}, "bonded_neighbours_Å": {"O105": "Co86 1.95, Ru121 2.02", "H106": "C126 1.32", "Ru121": "O105 2.02, C136 2.08, C137 2.13, C138 2.13, C123 2.14, C139 2.16, C124 2.20, C125 2.42", "C126": "H132 1.10, H106 1.32, C127 1.46, C125 1.49"}, "bader_charges_e": {"O105": -1.14, "H106": 0.26, "Ru121": 0.88, "C126": -0.17}, "moments_muB": {"cell": 0.0, "Co85": -2.61, "Co88": 2.56, "Co95": 2.55, "Co86": 2.55}, "gap_eV": {"r²SCAN+rVV10": 0.94, "HSE06-D3(BJ)": 2.63}, "dipole_e_Å": -0.32}, {"state": "the settled product", "bonded_neighbours_Å": {"O105": "Ru121 1.97, Co86 1.98, Co81 2.12, Co85 2.17", "H106": "C124 1.10", "Ru121": "O105 1.97, C122 2.12, C123 2.12, C139 2.13, C137 2.16, C138 2.17, C136 2.19, C127 2.34", "C124": "H106 1.10, H130 1.10, C125 1.50, C123 1.50"}, "bader_charges_e": {"O105": -1.15, "H106": 0.11, "Ru121": 0.93, "C124": 0.03}, "moments_muB": {"cell": 0.0, "Co85": -2.61, "Co88": 2.56, "Co95": 2.55, "Co87": -2.55}, "gap_eV": {"r²SCAN+rVV10": 0.89, "HSE06-D3(BJ)": 2.32}, "dipole_e_Å": -0.11}]}, {"sort": "loss of its chd to the gas", "equation": "Ru(C₆H₆)(chd) → Ru(C₆H₆)* + chd", "reacting_bonds": {"where_the_path's_search_began": "at an OH bonded to two Co", "bonds_to_form": ["Ru121–O107"], "bonds_to_break": ["Ru121–C136", "Ru121–C137", "Ru121–C138", "Ru121–C139"]}, "outcome": "Two saddles were found on the path. Another proposed path has a saddle 0.53 eV lower in r²SCAN+rVV10, but was passed over, as its product was poorer or its other stages higher or not found. DFT relaxed another start at this site to a minimum with the by-product still adsorbed, and that gives the products on the surface. No way to it was joined. The by-product was then taken away and the rest relaxed by DFT, with no saddle for its leaving searched for.", "doubts": ["Some of these results are doubtful; see the notes after them."], "values": [{"quantity": "barrier, from the bound molecule to the highest saddle", "eV": {"r²SCAN+rVV10": 1.87, "HSE06-D3(BJ)": 2.0, "optB88-vdW": 1.44, "rev-vdW-DF2": 1.6}, "agreement": "The slab's 4 methods with dispersion span 0.56 eV, or 30% of r²SCAN+rVV10's value."}, {"quantity": "energy of the highest saddle, from the reactants apart", "eV": {"r²SCAN+rVV10": 0.97, "HSE06-D3(BJ)": 1.13, "optB88-vdW": 0.51, "rev-vdW-DF2": 0.91}, "agreement": "The slab's 4 methods with dispersion agree on the sign, and span 0.62 eV, or 64% of r²SCAN+rVV10's value."}, {"quantity": "reaction energy with all the products on the surface, from the reactants apart"}, {"quantity": "reaction energy with the by-product in the gas, from the reactants apart", "eV": {"r²SCAN+rVV10": 0.92, "HSE06-D3(BJ)": 1.43, "optB88-vdW": 0.13, "rev-vdW-DF2": 0.33}, "agreement": "The slab's 4 methods with dispersion agree on the sign, and span 1.30 eV, or 141% of r²SCAN+rVV10's value."}, {"quantity": "desorption energy of the by-product, which includes the surface's relaxation afterwards, with no barrier searched for"}], "states": [{"state": "saddle 2", "is": "a saddle", "energy_eV": 0.97, "lengths_Å": {"Ru121–O107": 2.05, "Ru121–C136": 4.44, "Ru121–C137": 3.98, "Ru121–C138": 3.23, "Ru121–C139": 3.36}, "angles_deg": {"C136–Ru121–O107": 50, "C137–Ru121–O107": 63, "C138–Ru121–O107": 82, "C139–Ru121–O107": 86}, "imaginary_wavenumber_per_cm": 38, "bonded_neighbours_Å": {"O107": "H108 0.98, Co82 1.97, Ru121 2.05", "Ru121": "O107 2.05, C124 2.10, C123 2.13, C122 2.18, C127 2.18, C125 2.37, C126 2.42, Co87 2.60", "C136": "H144 1.08, C137 1.34, C135 1.50", "C137": "H145 1.09, C136 1.34, C138 1.45", "C138": "H146 1.08, C139 1.35, C137 1.45", "C139": "H147 1.08, C138 1.35, C134 1.50"}, "bader_charges_e": {"O107": -1.22, "Ru121": 0.55, "C136": -0.06, "C137": -0.04, "C138": -0.05, "C139": -0.04}, "moments_muB": {"cell": 0.0, "Co86": 2.55, "Co94": -2.55, "Co95": 2.55, "Co96": -2.55}, "gap_eV": {"r²SCAN+rVV10": 0.78, "HSE06-D3(BJ)": 1.66}, "dipole_e_Å": -0.27, "other_bonds_since_the_reactants": "Co87–Ru121 formed, and Co87–O107 parted"}, {"state": "the products together on the surface", "bonded_neighbours_Å": {"O107": "H108 0.97, Co87 1.99, Co82 2.00", "Ru121": "O105 2.09, C124 2.18, C126 2.20, C125 2.20, C122 2.22, C123 2.22, C127 2.24, Co86 2.53, Co85 2.68", "C136": "H144 1.09, C137 1.34, C135 1.50", "C137": "H145 1.09, C136 1.34, C138 1.46", "C138": "H146 1.09, C139 1.34, C137 1.46", "C139": "H147 1.08, C138 1.34, C134 1.50"}, "bader_charges_e": {"O107": -1.23, "Ru121": 0.55, "C136": -0.06, "C137": -0.05, "C138": -0.04, "C139": -0.05}, "moments_muB": {"cell": 0.0, "Co88": 2.56, "Co93": 2.56, "Co94": -2.55, "Co95": 2.55}, "gap_eV": {"r²SCAN+rVV10": 0.77, "HSE06-D3(BJ)": 2.09}, "dipole_e_Å": -0.39}, {"state": "the product without its by-product", "bonded_neighbours_Å": {"O107": "H108 0.97, Co82 1.99, Co87 1.99", "Ru121": "O105 2.09, C124 2.19, C125 2.21, C126 2.21, C123 2.21, C122 2.21, C127 2.25, Co86 2.53, Co85 2.66"}, "bader_charges_e": {"O107": -1.23, "Ru121": 0.56}, "moments_muB": {"cell": 0.0, "Co88": 2.56, "Co93": 2.55, "Co94": -2.55, "Co95": 2.55}, "gap_eV": {"r²SCAN+rVV10": 0.79, "HSE06-D3(BJ)": 2.05}, "dipole_e_Å": -0.48}], "notes_on_the_results": {"doubts": ["At saddle 2 none of the step's own bonds is clearly forming or breaking: each is either well beyond a bond's length or little changed by the unstable mode, in which H147 moves most. So it's either a very loose saddle or that of another motion on the way, such as a group's turning. Values that rest on it are this path's, and a better path may lie lower."]}}], "other_sorts_that_were_searched": [{"sort": "scission of one of its C–H bonds", "equation": "Ru(C₆H₆)(chd) → C₁₂H₁₃Ru* + H*, by C–H scission, and then H₂O leaves to the gas, taking the face's OH with it", "outcome": "DFT followed it, but its top, its product or its rate was unsound, so its values are left out. As calculated it wasn't clearly faster than those that are given, though it might be."}], "rates": {"about": "Rates are by transition-state theory, from each named method's energies on r²SCAN+rVV10's structures, with a value for each temperature. The spread is the range of the methods' logarithms. rev-vdW-DF2 and optB88-vdW are close kin, so their agreement shows little. Gases are ideal, with their translation, rigid rotation, symmetry number and spin. Calculated vibrations are r²SCAN+rVV10's harmonic ones, of the whole molecule and of the surface's light atoms that it engages. A small imaginary one counts as real, and any under 50 cm⁻¹ is raised to that. Estimated vibrations come from a rule of ours, which turns a gas's rigid motions into soft vibrations and is fitted to calculated ones, so their prefactors are only typical ones. On 919 calculated states, most of them outside that fit, it misses the free energy's thermal part by 12% on average (about 13-fold in a rate at 280 °C), and by far more with bulky ligands, so it's shifted to match a like calculated state where there is one. Every site is taken to cover 0.2 nm², to match the calculated one, to ignore its neighbours and to trap each molecule that strikes it while it's empty. Desorption follows from that by detailed balance. “At once” marks a constant over kT/h, about 10¹³ s⁻¹, where this theory fails and no spread is given. A reaction's rate is how fast an unreacted site is converted for good, if that were its only reaction. A product can fall back until its by-product leaves, or until a further step uses it up, which is assumed to take a second. Only the time that a site spends unreacted is counted, so a rate can exceed that step's. The rate includes the wait for a molecule, so it can't exceed the collisions, and methods that all reach that limit may still differ on the barrier. Tunnelling, other conformers and a weakly bound molecule's free gliding are left out, so the spread isn't the whole error. These are single steps on an ideal face, and not rates of growth.", "celsius": [150, 250, 350, 450], "gas_pressure_Pa": 10, "log10_collisions_with_a_site_per_second": [4.2, 4.2, 4.1, 4.1], "the_whole_molecule": {"vibrations": "calculated", "entropy_of_adsorption_J_per_mol_K_at_250_C_and_1_bar": -191, "desorption": {"log10_prefactor_per_second_at_250_C": 17.9, "arrhenius_activation_energy_eV_at_250_C": {"r²SCAN+rVV10": 0.8, "rev-vdW-DF2": 0.58, "optB88-vdW": 0.82, "HSE06-D3(BJ)": 0.76}, "log10_rate_constant_per_second": {"r²SCAN+rVV10": [8.4, 10.2, 11.4, 12.3], "rev-vdW-DF2": [10.9, 12.3, "at once", "at once"], "optB88-vdW": [8.0, 9.9, 11.2, 12.1], "HSE06-D3(BJ)": [8.8, 10.5, 11.7, 12.5], "spread": [2.9, 2.4, null, null]}}, "log10_share_of_sites_taken_if_it_did_not_react": {"r²SCAN+rVV10": [-4.2, -6.1, -7.3, -8.2], "rev-vdW-DF2": [-6.7, -8.1, -9.0, -9.7], "optB88-vdW": [-3.8, -5.8, -7.1, -8.0], "HSE06-D3(BJ)": [-4.6, -6.4, -7.6, -8.4], "spread": [2.9, 2.3, 1.9, 1.7]}}, "reactions": [{"equation": "Ru(C₆H₆)(chd) → RuC₆H₈* + C₆H₆*, and then C₆H₆ leaves to the gas", "vibrations": "calculated", "over_its_transition_state_from_the_bound_molecule": {"log10_prefactor_per_second_at_250_C": 13.1, "arrhenius_activation_energy_eV_at_250_C": {"r²SCAN+rVV10": 0.83, "rev-vdW-DF2": 0.81, "optB88-vdW": 0.73, "HSE06-D3(BJ)": 0.91}, "log10_rate_constant_per_second": {"r²SCAN+rVV10": [3.2, 5.1, 6.4, 7.3], "rev-vdW-DF2": [3.4, 5.3, 6.5, 7.4], "optB88-vdW": [4.4, 6.1, 7.2, 8.0], "HSE06-D3(BJ)": [2.2, 4.3, 5.7, 6.7], "spread": [2.2, 1.8, 1.5, 1.3]}}, "log10_reverse_rate_constant_per_second": {"r²SCAN+rVV10": [2.2, 3.9, 5.0, 5.8], "rev-vdW-DF2": [1.5, 3.3, 4.5, 5.4], "optB88-vdW": [0.4, 2.4, 3.8, 4.8], "HSE06-D3(BJ)": [3.1, 4.6, 5.6, 6.3], "spread": [2.7, 2.2, 1.8, 1.5]}, "desorption_of_its_by_product": {"log10_prefactor_per_second_at_250_C": 15.0, "arrhenius_activation_energy_eV_at_250_C": {"r²SCAN+rVV10": 0.53, "rev-vdW-DF2": 0.35, "optB88-vdW": 0.54, "HSE06-D3(BJ)": 0.56}, "log10_rate_constant_per_second": {"r²SCAN+rVV10": [8.6, 9.9, 10.7, 11.2], "rev-vdW-DF2": [10.8, 11.6, 12.1, 12.5], "optB88-vdW": [8.5, 9.7, 10.6, 11.1], "HSE06-D3(BJ)": [8.3, 9.6, 10.4, 11.0], "spread": [2.5, 2.0, 1.7, 1.5]}}, "log10_chance_that_a_colliding_molecule_reacts_before_it_leaves": {"r²SCAN+rVV10": [-5.2, -5.2, -5.1, -5.0], "rev-vdW-DF2": [-7.5, -7.0, -6.7, -6.4], "optB88-vdW": [-3.6, -3.9, -4.0, -4.1], "HSE06-D3(BJ)": [-6.6, -6.3, -6.0, -5.8], "spread": [3.9, 3.1, 2.7, 2.3]}, "log10_rate_per_site_per_second_if_it_were_the_only_reaction": {"r²SCAN+rVV10": [-1.0, -1.0, -1.0, -0.9], "rev-vdW-DF2": [-3.3, -2.9, -2.5, -2.3], "optB88-vdW": [0.6, 0.3, 0.1, 0.0], "HSE06-D3(BJ)": [-2.4, -2.1, -1.9, -1.7], "spread": [3.9, 3.2, 2.6, 2.3]}}, {"equation": "O–H* + Ru(C₆H₆)(chd) → O–Ru(C₆H₆)(chd·H)*", "note": "By r²SCAN+rVV10 at 250 °C its product mostly falls back, so its rate rests on the assumed further step, and would be higher if that is quicker.", "vibrations": "calculated and estimated", "over_its_transition_state_from_the_bound_molecule": {"log10_prefactor_per_second_at_250_C": 12.0, "log10_rate_constant_per_second": {"r²SCAN+rVV10": [-3.3, -0.3, 1.6, 3.1], "rev-vdW-DF2": [-0.2, 2.2, 3.7, 4.9], "optB88-vdW": [0.1, 2.4, 3.9, 5.1], "HSE06-D3(BJ)": [-8.0, -4.1, -1.5, 0.3], "spread": [8.1, 6.5, 5.4, 4.8]}}, "log10_rate_per_site_per_second_if_it_were_the_only_reaction": {"r²SCAN+rVV10": [-7.5, -7.1, -7.7, -8.3], "rev-vdW-DF2": [-7.9, -8.6, -9.1, -9.5], "optB88-vdW": [-4.1, -5.5, -6.5, -7.2], "HSE06-D3(BJ)": [-12.5, -11.2, -11.2, -11.3], "spread": [8.4, 5.7, 4.7, 4.1]}}, {"equation": "O–H* + Ru(C₆H₆)(chd) → O–Ru(chd)(C₆H₆·H)*", "note": "An approximate top stands in for its transition state, so its rate is rough. By r²SCAN+rVV10 at 150 °C its product mostly falls back, so its rate rests on the assumed further step, and would be higher if that is quicker.", "vibrations": "calculated and estimated", "over_its_transition_state_from_the_bound_molecule": {"log10_prefactor_per_second_at_250_C": 12.6, "log10_rate_constant_per_second": {"r²SCAN+rVV10": [-3.3, -0.3, 1.8, 3.3], "rev-vdW-DF2": [-3.2, -0.2, 1.9, 3.4], "optB88-vdW": [-2.5, 0.4, 2.4, 3.8], "HSE06-D3(BJ)": [-7.5, -3.7, -1.0, 0.9], "spread": [5.0, 4.1, 3.4, 2.9]}}, "log10_rate_per_site_per_second_if_it_were_the_only_reaction": {"r²SCAN+rVV10": [-11.6, -11.7, -11.7, -11.7], "rev-vdW-DF2": [-14.4, -13.9, -13.5, -13.3], "optB88-vdW": [-10.5, -10.8, -10.9, -11.0], "HSE06-D3(BJ)": [-19.1, -17.7, -16.7, -16.0], "spread": [8.6, 6.9, 5.8, 5.0]}}, {"equation": "Ru(C₆H₆)(chd) → Ru(C₆H₆)* + chd", "vibrations": "calculated and estimated", "over_its_transition_state_from_the_bound_molecule": {"log10_prefactor_per_second_at_250_C": 13.1, "log10_rate_constant_per_second": {"r²SCAN+rVV10": [-8.9, -4.7, -1.8, 0.2], "rev-vdW-DF2": [-5.7, -2.1, 0.3, 2.1], "optB88-vdW": [-3.8, -0.6, 1.6, 3.2], "HSE06-D3(BJ)": [-10.5, -6.0, -2.9, -0.7], "spread": [6.7, 5.4, 4.5, 3.9]}}, "log10_rate_per_site_per_second_if_it_were_the_only_reaction": {"r²SCAN+rVV10": [-13.1, -10.8, -9.2, -8.0], "rev-vdW-DF2": [-12.4, -10.2, -8.7, -7.6], "optB88-vdW": [-7.7, -6.4, -5.5, -4.8], "HSE06-D3(BJ)": [-15.0, -12.4, -10.5, -9.1], "spread": [7.3, 6.0, 5.0, 4.3]}}]}, "run_times": ["placing of the adsorbate's starts, by geometry alone: 9 s on 4 vCPUs (Intel Xeon).", "relaxations with a learned potential, and not DFT, 2 runs (147 atoms): 2 to 45 s each on one shared H100.", "anneals by molecular dynamics, and relaxations with a learned potential, and not DFT, 7 runs (133 to 147 atoms): 17 to 61 s each on one shared H100.", "search for poses with the learned potential PET-MAD-S 1.6.0 and D3 (147 atoms): 1,760 s on 16 vCPUs (Intel Xeon).", "search for poses with the learned potential PET-OMat-S 1.0.0 and D3 (147 atoms): 1,289 s on 16 vCPUs (Intel Xeon).", "r²SCAN+rVV10 relaxation in our DFT code, with the learned potential PET-MAD choosing the steps (120 atoms): 413 s on 16 vCPUs (AMD EPYC).", "r²SCAN+rVV10 single point in our DFT code, with a search for lower electronic states, 41 runs (120 to 147 atoms): 236 to 2,447 s each on 16 vCPUs (AMD EPYC, Intel Xeon).", "r²SCAN+rVV10 relaxation of a molecule in our DFT code, with the learned potential PET-MAD choosing the steps (27 atoms): 35 s on 16 vCPUs (AMD EPYC).", "r²SCAN+rVV10 single point of a molecule in our DFT code, with a search for lower electronic states (27 atoms): 53 s on 16 vCPUs (AMD EPYC).", "r²SCAN+rVV10 relaxation in our DFT code, with the learned potential PET-MAD, given Zn for Co, choosing the steps, 19 runs (120 to 147 atoms): 430 to 2,015 s each on 16 vCPUs (AMD EPYC, Intel Xeon).", "r²SCAN+rVV10 relaxation in our DFT code, with the learned potential PET-MAD, given Zn for Co, choosing the steps, 4 runs (120 to 147 atoms): 58 to 83 s each on one H100.", "search for the step's paths with the learned potential PET-MAD and D3(BJ), 4 runs (147 atoms): 4,639 to 5,571 s each on 32 vCPUs (AMD EPYC).", "first guesses at the step's saddles with the learned potential PET-MAD and D3(BJ), 4 runs (147 atoms): 398 to 527 s each on 16 vCPUs (AMD EPYC, Intel Xeon).", "searches for saddles and their ends with a learned potential, and not DFT, 12 runs (147 atoms): 31 to 580 s each on one shared H100.", "turning groups about their bonds, with no energies, 4 runs: 2 to 4 s each on 4 vCPUs (AMD EPYC, Intel Xeon).", "checks of the proposed structures with the learned potential PET-MAD and D3(BJ), 4 runs (147 atoms): 247 to 624 s each on 8 vCPUs (AMD EPYC, Intel Xeon).", "r²SCAN+rVV10 search for saddles and their ends in our DFT code, with the learned potential PET-MAD, given Zn for Co, choosing the steps, 18 runs (147 atoms): 2,273 to 47,617 s each on 16 vCPUs (AMD EPYC, Intel Xeon).", "r²SCAN+rVV10 relaxation of a molecule in our DFT code, with the learned potential PET-MAD choosing the steps, 3 runs (3 to 14 atoms): 19 to 298 s each on 8 vCPUs (AMD EPYC, Intel Xeon).", "r²SCAN+rVV10 single point of a molecule in our DFT code, with a search for lower electronic states, 3 runs (3 to 14 atoms): 21 to 64 s each on 8 vCPUs (AMD EPYC, Intel Xeon).", "rev-vdW-DF2 single point of a molecule in our DFT code, with a search for lower electronic states (27 atoms): 60 s on 16 vCPUs (AMD EPYC).", "optB88-vdW single point of a molecule in our DFT code, with a search for lower electronic states (27 atoms): 26 s on 16 vCPUs (AMD EPYC).", "HSE06-D3(BJ) single point of a molecule in our DFT code, with a search for lower electronic states (27 atoms): 14 s on one H200.", "rev-vdW-DF2 single point of a molecule in our DFT code, with a search for lower electronic states, 3 runs (3 to 14 atoms): 11 to 41 s each on 8 vCPUs (AMD EPYC, Intel Xeon).", "optB88-vdW single point of a molecule in our DFT code, with a search for lower electronic states, 3 runs (3 to 14 atoms): 10 to 39 s each on 8 vCPUs (AMD EPYC, Intel Xeon).", "HSE06-D3(BJ) single point of a molecule in our DFT code, with a search for lower electronic states, 3 runs (3 to 14 atoms): 11 to 45 s each on 8 vCPUs (AMD EPYC, Intel Xeon).", "rev-vdW-DF2 single point in our DFT code, with a search for lower electronic states, 10 runs (120 to 147 atoms): 142 to 797 s each on 16 vCPUs (AMD EPYC, Intel Xeon).", "optB88-vdW single point in our DFT code, with a search for lower electronic states, 10 runs (120 to 147 atoms): 129 to 733 s each on 16 vCPUs (AMD EPYC, Intel Xeon).", "HSE06-D3(BJ) single point in our DFT code, with a search for lower electronic states (120 atoms): 44 s on one H100.", "rev-vdW-DF2 single points on 5 structures in our DFT code, with a search for lower electronic states (147 atoms): 1,908 s on 16 vCPUs (Intel Xeon).", "optB88-vdW single points on 5 structures in our DFT code, with a search for lower electronic states (147 atoms): 1,324 s on 16 vCPUs (Intel Xeon).", "HSE06-D3(BJ) single points on 5 structures in our DFT code, with a search for lower electronic states (147 atoms): 16,961 s on 16 vCPUs (Intel Xeon).", "rev-vdW-DF2 single points on 3 structures in our DFT code, with a search for lower electronic states, 4 runs (147 atoms): 662 to 1,053 s each on 16 vCPUs (Intel Xeon).", "optB88-vdW single points on 3 structures in our DFT code, with a search for lower electronic states, 4 runs (147 atoms): 619 to 1,974 s each on 16 vCPUs (AMD EPYC, Intel Xeon).", "HSE06-D3(BJ) single points on 3 structures in our DFT code, with a search for lower electronic states, 4 runs (147 atoms): 5,758 to 11,576 s each on 16 vCPUs (AMD EPYC, Intel Xeon).", "HSE06-D3(BJ) single point in our DFT code, with a search for lower electronic states, 9 runs (133 to 147 atoms): 1,326 to 3,474 s each on 16 vCPUs (AMD EPYC, Intel Xeon).", "rev-vdW-DF2 single points on 4 structures in our DFT code, with a search for lower electronic states (147 atoms): 1,531 s on 16 vCPUs (Intel Xeon).", "optB88-vdW single points on 4 structures in our DFT code, with a search for lower electronic states (147 atoms): 1,287 s on 16 vCPUs (Intel Xeon).", "HSE06-D3(BJ) single points on 4 structures in our DFT code, with a search for lower electronic states (147 atoms): 8,651 s on 16 vCPUs (Intel Xeon).", "r²SCAN+rVV10 force constants by finite differences in our DFT code, 60 runs (27 to 147 atoms): 881 to 5,011 s each on 16 vCPUs (AMD EPYC, Intel Xeon).", "r²SCAN+rVV10 scan of a by-product's bond to the surface in our DFT code, with the learned potential PET-MAD, given Zn for Co, choosing the steps, 2 runs (147 atoms): 951 to 1,213 s each on 16 vCPUs (AMD EPYC).", "r²SCAN+rVV10 force constants by finite differences in our DFT code, 3 runs (3 to 14 atoms): 39 to 442 s each on 8 vCPUs (AMD EPYC, Intel Xeon)."]}